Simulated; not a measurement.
{"material": "amorphous Nd₀.₈Ti₀.₂O₁.₆ on Si", "family": "amorphous insulators on silicon, germanium and other cubic channels", "design": {"channel": "Si", "host": "Nd", "guest": "Ti", "share": 0.2, "nitrogen": 0}, "what": "one periodic stack of amorphous Nd₀.₈Ti₀.₂O₁.₆ and Si(001), with two interfaces", "formula": "Nd32Ti8O80Si88", "method": "A stack is periodic, with two abrupt interfaces on Si(001), and has no native oxide, interlayer, hydrogen or fixed charge. The insulator has just enough extra anions to take the electrons of the faces' cut bonds. The insulator was melted and quenched between the faces by the learned potential PET-MAD, with every mass set to 25 u, under restraints that keep the channel whole, its back bonds free of anions, the anions apart and the film unpolarised. Then r²SCAN relaxed it for up to about eight steps at one k-point, with the channel's inner planes held, and lined up the two sides by the potentials at their atoms. The insulator's edges are medians over 6 cells of the glass alone, which PET-MAD quenched and r²SCAN relaxed. They are from PBE0 with 1/ε∞ of exact exchange, in one snapshot of PET-MAD's zero-point and 300 K vibrations. The channel's edges are HSE06's at r²SCAN's lattice, with the valence edge raised as spin–orbit coupling raises r²SCAN's. The code is our DFT code, but for the channel's lattice and spin–orbit shift and the glass's ε∞, which are VASP's.", "check_against_measurements": {"summary": "This method failed its check, against internal photoemission from one group on 12 channels and photoemission from seven groups on silicon. Between channels, a change in the insulator's conduction edge over the channel's valence edge was 0.68 eV off (root mean square), where 0.5 was allowed and predicting no change gives 0.70. A change of insulator was 0.69 eV off for electrons, against 0.64, and 0.87 for holes, against 0.92. Without silica, both were about twice as far off as predicting no change. Against internal photoemission, the conduction edges of insulators other than silica lay 0.5 eV too low on silicon, on average, and 0.5 eV too high on germanium. Barriers for holes were 0.7 eV too high on average, and Al₂O₃'s and HfO₂'s on silicon 0.9 to 2.3 eV too high. Nine of the alloy channels weren't compared, SiGe among them. The channel's gap, which the barrier for electrons subtracts, is unchecked, as are the density, the permittivity and the bonds.", "properties": {}}, "known_limit": "Where our DFT code holds a lanthanide's 4f shell in the core, it uses pslibrary's PAW files with an added f projector. That projector was set by agreement with VASP, so a repeat in VASP isn't wholly independent.", "caveats": ["The potential feels no long-range field, and it sets where the ions near the interface end up, and so the interface's dipole. Melting eight pairs again in r²SCAN moved their mean barriers by up to 0.7 eV, and the standard errors leave that out.", "A stack has a gap if r²SCAN gives it over 0.3 eV at its one k-point. The others are averaged in, and the mean is unsound if they are the majority.", "The learned potential treated Nd as La. DFT has Nd with its 4f shell in the core, so the edges leave out any 4f levels.", "By our own rule, a cell is partly crystallised if its cations' strongest Bragg peak is over half a perfect crystal's. Glassy ones have 0.15 to 0.4 of it, and some lie between.", "The hybrid's gaps of these glasses can miss those of real films by about 2 eV either way. Silica's is 9.9 eV against a measured 8.9 (Afanas'ev and Stesmans, 2000)."], "this_stack": {"electron_barrier_ev": 1.526, "hole_barrier_ev": 2.518, "r2scan_gap_at_one_k_point_ev": 1.141}, "mean_of_all_stacks": {"electron_barrier_ev": 1.681, "hole_barrier_ev": 2.363, "percent_with_a_gap": 100.0}, "partly_crystallised": false, "strongest_bragg_peak_of_the_cations": 0.309, "mean_atom_of_the_channel_faces": {"bonds_to_insulator_anions": 2.0, "bonds_to_insulator_cations": 0.0, "bonds_along_the_face": 0.0, "share_with_under_four_bonds": 0.0}, "largest_force_left_ev_angstrom": 0.233, "quench_ps": 13.8, "structure_from_learned_potential": {"lattice_angstrom": [[10.88, 0.0, 0.0], [0.0, 10.88, 0.0], [0.0, 0.0, 31.315]], "sites_fractional": [["Si", 0.9784, 0.9778, 0.4304], ["Si", 0.273, 0.2627, 0.4405], ["Si", 0.0201, 0.5123, 0.4393], ["Si", 0.2278, 0.7207, 0.437], ["Si", 0.524, 0.0227, 0.437], ["Si", 0.7301, 0.2297, 0.4358], ["Si", 0.479, 0.4708, 0.4355], ["Si", 0.769, 0.7628, 0.4304], ["Si", 0.1284, 0.37, 0.3954], ["Si", 0.3788, 0.1265, 0.3938], ["Si", 0.1295, 0.8695, 0.3926], ["Si", 0.3728, 0.6181, 0.393], ["Si", 0.6213, 0.3676, 0.3916], ["Si", 0.8722, 0.1258, 0.3903], ["Si", 0.6212, 0.8743, 0.3915], ["Si", 0.8781, 0.6142, 0.3922], ["Si", 0.0015, 0.2515, 0.3489], ["Si", 0.252, 0.0003, 0.3497], ["Si", 0.0, 0.7474, 0.3482], ["Si", 0.2473, 0.4961, 0.3485], ["Si", 0.4973, 0.2477, 0.3471], ["Si", 0.7478, 0.9991, 0.3472], ["Si", 0.4964, 0.7471, 0.3487], ["Si", 0.7474, 0.4963, 0.3487], ["Si", 0.125, 0.125, 0.304], ["Si", 0.375, 0.375, 0.304], ["Si", 0.125, 0.625, 0.304], ["Si", 0.375, 0.875, 0.304], ["Si", 0.625, 0.125, 0.304], ["Si", 0.875, 0.375, 0.304], ["Si", 0.625, 0.625, 0.304], ["Si", 0.875, 0.875, 0.304], ["Si", 0.0, 0.0, 0.2606], ["Si", 0.25, 0.25, 0.2606], ["Si", 0.0, 0.5, 0.2606], ["Si", 0.25, 0.75, 0.2606], ["Si", 0.5, 0.0, 0.2606], ["Si", 0.75, 0.25, 0.2606], ["Si", 0.5, 0.5, 0.2606], ["Si", 0.75, 0.75, 0.2606], ["Si", 0.125, 0.375, 0.2171], ["Si", 0.375, 0.125, 0.2171], ["Si", 0.125, 0.875, 0.2171], ["Si", 0.375, 0.625, 0.2171], ["Si", 0.625, 0.375, 0.2171], ["Si", 0.875, 0.125, 0.2171], ["Si", 0.625, 0.875, 0.2171], ["Si", 0.875, 0.625, 0.2171], ["Si", 0.0, 0.25, 0.1737], ["Si", 0.25, 0.0, 0.1737], ["Si", 0.0, 0.75, 0.1737], ["Si", 0.25, 0.5, 0.1737], ["Si", 0.5, 0.25, 0.1737], ["Si", 0.75, 0.0, 0.1737], ["Si", 0.5, 0.75, 0.1737], ["Si", 0.75, 0.5, 0.1737], ["Si", 0.125, 0.125, 0.1303], ["Si", 0.375, 0.375, 0.1303], ["Si", 0.125, 0.625, 0.1303], ["Si", 0.375, 0.875, 0.1303], ["Si", 0.625, 0.125, 0.1303], ["Si", 0.875, 0.375, 0.1303], ["Si", 0.625, 0.625, 0.1303], ["Si", 0.875, 0.875, 0.1303], ["Si", 0.0041, 0.9948, 0.0865], ["Si", 0.2514, 0.2498, 0.0858], ["Si", 0.004, 0.4968, 0.0859], ["Si", 0.2523, 0.7503, 0.0854], ["Si", 0.5048, 0.9983, 0.0848], ["Si", 0.7577, 0.2428, 0.0859], ["Si", 0.503, 0.5005, 0.0877], ["Si", 0.7513, 0.7531, 0.0873], ["Si", 0.1284, 0.3748, 0.0397], ["Si", 0.3803, 0.1258, 0.0421], ["Si", 0.124, 0.8696, 0.0405], ["Si", 0.3914, 0.6363, 0.0431], ["Si", 0.6301, 0.3715, 0.0461], ["Si", 0.8881, 0.1192, 0.0408], ["Si", 0.6401, 0.8817, 0.0401], ["Si", 0.8808, 0.6299, 0.0457], ["Si", 0.0326, 0.2178, 0.9955], ["Si", 0.2417, 0.0098, 0.001], ["Si", 0.9799, 0.7601, 0.9956], ["Si", 0.2792, 0.4958, 0.0037], ["Si", 0.4859, 0.278, 0.0009], ["Si", 0.7859, 0.9836, 0.9931], ["Si", 0.5475, 0.732, 0.9972], ["Si", 0.7453, 0.5117, 0.0064], ["O", 0.2478, 0.5536, 0.957], ["Nd", 0.5432, 0.8784, 0.8833], ["O", 0.5887, 0.6375, 0.5605], ["O", 0.4703, 0.4585, 0.6244], ["O", 0.5384, 0.5255, 0.4796], ["O", 0.2071, 0.7695, 0.8263], ["O", 0.2863, 0.5595, 0.579], ["O", 0.7596, 0.0489, 0.9474], ["O", 0.2878, 0.1453, 0.8235], ["O", 0.7619, 0.133, 0.7222], ["O", 0.8635, 0.5486, 0.5816], ["O", 0.283, 0.3283, 0.9007], ["Nd", 0.919, 0.0128, 0.8799], ["Nd", 0.3822, 0.0221, 0.6861], ["Ti", 0.3263, 0.8795, 0.8035], ["O", 0.0494, 0.3099, 0.8596], ["O", 0.0419, 0.5987, 0.7299], ["O", 0.6416, 0.6117, 0.9864], ["Nd", 0.5061, 0.7538, 0.5019], ["Nd", 0.1134, 0.7889, 0.6886], ["O", 0.9452, 0.7791, 0.5574], ["Nd", 0.8398, 0.542, 0.7214], ["O", 0.8036, 0.0859, 0.6393], ["Nd", 0.1827, 0.7549, 0.5547], ["O", 0.9244, 0.8029, 0.8451], ["O", 0.816, 0.4624, 0.9637], ["Nd", 0.0352, 0.6337, 0.8133], ["Nd", 0.514, 0.3346, 0.712], ["Nd", 0.6453, 0.1498, 0.5846], ["O", 0.6677, 0.7037, 0.8523], ["Ti", 0.8182, 0.2157, 0.6758], ["O", 0.7253, 0.7244, 0.4788], ["Nd", 0.1855, 0.4256, 0.7232], ["O", 0.8204, 0.6413, 0.7889], ["O", 0.6213, 0.521, 0.7383], ["O", 0.0812, 0.2953, 0.7749], ["O", 0.8757, 0.864, 0.9799], ["O", 0.9447, 0.103, 0.8021], ["O", 0.0176, 0.6936, 0.9509], ["Nd", 0.6628, 0.4789, 0.818], ["O", 0.7864, 0.6764, 0.6561], ["O", 0.3849, 0.8317, 0.5571], ["O", 0.9933, 0.1902, 0.6799], ["O", 0.9804, 0.9054, 0.7266], ["Nd", 0.8303, 0.922, 0.521], ["O", 0.1603, 0.9612, 0.5666], ["O", 0.3806, 0.5027, 0.704], ["O", 0.4661, 0.9673, 0.4804], ["O", 0.3837, 0.3889, 0.9914], ["O", 0.0042, 0.0261, 0.4783], ["Nd", 0.785, 0.9083, 0.6935], ["Nd", 0.6875, 0.4883, 0.622], ["O", 0.3923, 0.6819, 0.8838], ["Nd", 0.534, 0.8203, 0.6093], ["O", 0.9443, 0.8606, 0.6407], ["O", 0.7283, 0.9427, 0.8499], ["Nd", 0.087, 0.0842, 0.7398], ["Nd", 0.2403, 0.3536, 0.8273], ["O", 0.4342, 0.4827, 0.8365], ["O", 0.5473, 0.2535, 0.7881], ["O", 0.1894, 0.558, 0.8662], ["Ti", 0.946, 0.2719, 0.8155], ["Nd", 0.2787, 0.1083, 0.903], ["O", 0.9729, 0.4625, 0.4854], ["Nd", 0.7196, 0.0907, 0.7941], ["O", 0.3759, 0.3711, 0.455], ["Nd", 0.7623, 0.5104, 0.5119], ["O", 0.1473, 0.1218, 0.9828], ["Nd", 0.4368, 0.4734, 0.9143], ["Nd", 0.028, 0.425, 0.611], ["O", 0.3451, 0.9254, 0.8635], ["Nd", 0.9958, 0.2275, 0.5061], ["Ti", 0.776, 0.7919, 0.8162], ["O", 0.063, 0.656, 0.6231], ["O", 0.9261, 0.5391, 0.8753], ["Ti", 0.3311, 0.546, 0.6364], ["O", 0.5574, 0.8542, 0.6869], ["O", 0.0706, 0.2537, 0.5744], ["O", 0.4642, 0.0285, 0.6181], ["O", 0.8108, 0.2129, 0.8579], ["O", 0.6562, 0.2805, 0.6552], ["O", 0.6502, 0.932, 0.5594], ["O", 0.1167, 0.6245, 0.4496], ["Nd", 0.2109, 0.7842, 0.9087], ["O", 0.1967, 0.4513, 0.6519], ["O", 0.5395, 0.2564, 0.9535], ["Ti", 0.3335, 0.6237, 0.8309], ["O", 0.3378, 0.2188, 0.7149], ["O", 0.6526, 0.4579, 0.8928], ["O", 0.1112, 0.974, 0.8974], ["O", 0.7871, 0.2973, 0.477], ["O", 0.4241, 0.7395, 0.7951], ["O", 0.4818, 0.9864, 0.792], ["Ti", 0.9133, 0.7127, 0.6102], ["Nd", 0.0252, 0.0617, 0.6139], ["O", 0.2839, 0.7563, 0.4832], ["O", 0.2195, 0.204, 0.4839], ["O", 0.5102, 0.1164, 0.8695], ["O", 0.8365, 0.3739, 0.7871], ["O", 0.4582, 0.2197, 0.5524], ["O", 0.5306, 0.7857, 0.95], ["O", 0.1818, 0.9885, 0.6699], ["O", 0.2578, 0.918, 0.7522], ["O", 0.7377, 0.8815, 0.7676], ["O", 0.8642, 0.1072, 0.5513], ["Nd", 0.0727, 0.4485, 0.92], ["O", 0.8663, 0.3965, 0.6647], ["Nd", 0.79, 0.6343, 0.9129], ["Nd", 0.4808, 0.6844, 0.7237], ["Nd", 0.3409, 0.0503, 0.5412], ["O", 0.8712, 0.8716, 0.4417], ["O", 0.2407, 0.5399, 0.7854], ["O", 0.3009, 0.9479, 0.9585], ["Ti", 0.453, 0.1337, 0.8167], ["Nd", 0.7421, 0.2733, 0.925], ["O", 0.3477, 0.708, 0.6557], ["Nd", 0.4471, 0.4239, 0.5466], ["O", 0.6644, 0.378, 0.5599], ["O", 0.9739, 0.2581, 0.9501], ["O", 0.6367, 0.1172, 0.4517]]}, "structure_after_r2scan": {"lattice_angstrom": [[10.88, 0.0, 0.0], [0.0, 10.88, 0.0], [0.0, 0.0, 31.315]], "sites_fractional": [["Si", 0.9671, 0.9784, 0.4326], ["Si", 0.2593, 0.2675, 0.4411], ["Si", 0.0093, 0.5127, 0.4394], ["Si", 0.2205, 0.718, 0.4391], ["Si", 0.5158, 0.0204, 0.4387], ["Si", 0.7226, 0.2284, 0.437], ["Si", 0.4698, 0.4713, 0.4379], ["Si", 0.759, 0.7623, 0.4319], ["Si", 0.121, 0.3734, 0.3948], ["Si", 0.3712, 0.1276, 0.3959], ["Si", 0.1231, 0.8709, 0.3953], ["Si", 0.3676, 0.6192, 0.3942], ["Si", 0.6149, 0.3691, 0.3934], ["Si", 0.8664, 0.1259, 0.3909], ["Si", 0.6153, 0.8752, 0.392], ["Si", 0.8711, 0.6173, 0.3926], ["Si", 0.9985, 0.2494, 0.3488], ["Si", 0.2489, 0.9986, 0.3505], ["Si", 0.9983, 0.7475, 0.349], ["Si", 0.2454, 0.4959, 0.3485], ["Si", 0.4941, 0.246, 0.3482], ["Si", 0.745, 0.9973, 0.3473], ["Si", 0.4941, 0.7456, 0.349], ["Si", 0.7443, 0.4947, 0.349], ["Si", 0.125, 0.125, 0.304], ["Si", 0.375, 0.375, 0.304], ["Si", 0.125, 0.625, 0.304], ["Si", 0.375, 0.875, 0.304], ["Si", 0.625, 0.125, 0.304], ["Si", 0.875, 0.375, 0.304], ["Si", 0.625, 0.625, 0.304], ["Si", 0.875, 0.875, 0.304], ["Si", 0.0, 0.0, 0.2606], ["Si", 0.25, 0.25, 0.2606], ["Si", 0.0, 0.5, 0.2606], ["Si", 0.25, 0.75, 0.2606], ["Si", 0.5, 0.0, 0.2606], ["Si", 0.75, 0.25, 0.2606], ["Si", 0.5, 0.5, 0.2606], ["Si", 0.75, 0.75, 0.2606], ["Si", 0.125, 0.375, 0.2171], ["Si", 0.375, 0.125, 0.2171], ["Si", 0.125, 0.875, 0.2171], ["Si", 0.375, 0.625, 0.2171], ["Si", 0.625, 0.375, 0.2171], ["Si", 0.875, 0.125, 0.2171], ["Si", 0.625, 0.875, 0.2171], ["Si", 0.875, 0.625, 0.2171], ["Si", 0.0, 0.25, 0.1737], ["Si", 0.25, 0.0, 0.1737], ["Si", 0.0, 0.75, 0.1737], ["Si", 0.25, 0.5, 0.1737], ["Si", 0.5, 0.25, 0.1737], ["Si", 0.75, 0.0, 0.1737], ["Si", 0.5, 0.75, 0.1737], ["Si", 0.75, 0.5, 0.1737], ["Si", 0.125, 0.125, 0.1303], ["Si", 0.375, 0.375, 0.1303], ["Si", 0.125, 0.625, 0.1303], ["Si", 0.375, 0.875, 0.1303], ["Si", 0.625, 0.125, 0.1303], ["Si", 0.875, 0.375, 0.1303], ["Si", 0.625, 0.625, 0.1303], ["Si", 0.875, 0.875, 0.1303], ["Si", 0.0038, 0.9969, 0.0862], ["Si", 0.2527, 0.2473, 0.0855], ["Si", 0.0047, 0.4967, 0.0859], ["Si", 0.2532, 0.7507, 0.0844], ["Si", 0.5037, 0.9992, 0.0838], ["Si", 0.7572, 0.2436, 0.0856], ["Si", 0.5022, 0.5023, 0.0864], ["Si", 0.7508, 0.754, 0.086], ["Si", 0.13, 0.3729, 0.0405], ["Si", 0.3789, 0.1253, 0.0396], ["Si", 0.1259, 0.8746, 0.04], ["Si", 0.3894, 0.6363, 0.0399], ["Si", 0.6302, 0.3719, 0.045], ["Si", 0.8891, 0.1227, 0.04], ["Si", 0.6396, 0.8861, 0.0378], ["Si", 0.8834, 0.6299, 0.0449], ["Si", 0.0315, 0.2249, 0.9942], ["Si", 0.2373, 0.014, 0.9963], ["Si", 0.9827, 0.7652, 0.9961], ["Si", 0.278, 0.4886, 0.0025], ["Si", 0.488, 0.2767, 0.9989], ["Si", 0.791, 0.9883, 0.991], ["Si", 0.5482, 0.7356, 0.9944], ["Si", 0.7468, 0.5125, 0.0054], ["O", 0.234, 0.5377, 0.9559], ["Nd", 0.5121, 0.8667, 0.8778], ["O", 0.5736, 0.6332, 0.5648], ["O", 0.4526, 0.4626, 0.6293], ["O", 0.5255, 0.5253, 0.4834], ["O", 0.1734, 0.7693, 0.8246], ["O", 0.2746, 0.5624, 0.5791], ["O", 0.7714, 0.0561, 0.945], ["O", 0.2526, 0.1575, 0.8185], ["O", 0.7407, 0.1346, 0.7235], ["O", 0.846, 0.5505, 0.5811], ["O", 0.2628, 0.3181, 0.8972], ["Nd", 0.8934, 0.0114, 0.8731], ["Nd", 0.3553, 0.0146, 0.6879], ["Ti", 0.2909, 0.8766, 0.7978], ["O", 0.002, 0.349, 0.8569], ["O", 0.0126, 0.6092, 0.728], ["O", 0.6433, 0.6148, 0.9873], ["Nd", 0.4951, 0.7515, 0.5065], ["Nd", 0.0802, 0.8011, 0.6883], ["O", 0.9309, 0.7837, 0.556], ["Nd", 0.8094, 0.559, 0.7189], ["O", 0.7787, 0.0886, 0.6405], ["Nd", 0.1699, 0.7585, 0.5569], ["O", 0.9024, 0.8223, 0.8342], ["O", 0.8066, 0.4676, 0.9598], ["Nd", 0.9994, 0.6367, 0.8154], ["Nd", 0.4814, 0.3411, 0.7073], ["Nd", 0.633, 0.1523, 0.5849], ["O", 0.6318, 0.702, 0.8478], ["Ti", 0.792, 0.2192, 0.6772], ["O", 0.7103, 0.721, 0.4798], ["Nd", 0.1463, 0.4426, 0.7242], ["O", 0.7897, 0.6403, 0.788], ["O", 0.5941, 0.5274, 0.7348], ["O", 0.0496, 0.3005, 0.773], ["O", 0.8767, 0.8654, 0.9796], ["O", 0.9141, 0.1077, 0.8009], ["O", 0.0341, 0.7017, 0.9528], ["Nd", 0.6256, 0.4861, 0.8126], ["O", 0.7638, 0.6763, 0.6555], ["O", 0.3706, 0.8273, 0.5602], ["O", 0.969, 0.197, 0.6789], ["O", 0.9462, 0.916, 0.7249], ["Nd", 0.8127, 0.9242, 0.5216], ["O", 0.1486, 0.9657, 0.5697], ["O", 0.345, 0.5039, 0.7075], ["O", 0.4594, 0.9624, 0.4822], ["O", 0.3883, 0.3888, 0.9874], ["O", 0.9847, 0.0318, 0.4804], ["Nd", 0.7572, 0.9219, 0.6931], ["Nd", 0.6686, 0.4908, 0.6219], ["O", 0.3675, 0.6855, 0.8817], ["Nd", 0.5191, 0.8205, 0.6113], ["O", 0.9157, 0.8655, 0.6395], ["O", 0.6963, 0.9385, 0.8496], ["Nd", 0.0553, 0.0896, 0.7379], ["Nd", 0.1965, 0.3598, 0.8289], ["O", 0.3991, 0.4822, 0.8329], ["O", 0.5254, 0.2589, 0.78], ["O", 0.1646, 0.5647, 0.8684], ["Ti", 0.9131, 0.2807, 0.8132], ["Nd", 0.2607, 0.1049, 0.8954], ["O", 0.9555, 0.4613, 0.4845], ["Nd", 0.6861, 0.0984, 0.7965], ["O", 0.3648, 0.3727, 0.4563], ["Nd", 0.7486, 0.508, 0.5136], ["O", 0.1425, 0.1264, 0.9791], ["Nd", 0.4013, 0.468, 0.9092], ["Nd", 0.9985, 0.4269, 0.6154], ["O", 0.32, 0.9262, 0.856], ["Nd", 0.9787, 0.2291, 0.5088], ["Ti", 0.7472, 0.7979, 0.8126], ["O", 0.0467, 0.664, 0.622], ["O", 0.9019, 0.5819, 0.8797], ["Ti", 0.3068, 0.5479, 0.637], ["O", 0.5379, 0.8533, 0.686], ["O", 0.0352, 0.2593, 0.5778], ["O", 0.4427, 0.0243, 0.6182], ["O", 0.7858, 0.207, 0.8577], ["O", 0.6353, 0.2847, 0.6547], ["O", 0.6316, 0.9256, 0.5595], ["O", 0.1093, 0.6213, 0.451], ["Nd", 0.1832, 0.794, 0.9036], ["O", 0.1721, 0.4521, 0.6519], ["O", 0.5442, 0.2451, 0.9526], ["Ti", 0.2983, 0.6237, 0.8298], ["O", 0.3256, 0.2039, 0.716], ["O", 0.6239, 0.4547, 0.8897], ["O", 0.0891, 0.9826, 0.8923], ["O", 0.7771, 0.2956, 0.4789], ["O", 0.3877, 0.7368, 0.7904], ["O", 0.4311, 0.9918, 0.7769], ["Ti", 0.8953, 0.717, 0.6085], ["Nd", 0.0031, 0.0661, 0.615], ["O", 0.2762, 0.7492, 0.486], ["O", 0.193, 0.2162, 0.4834], ["O", 0.4866, 0.1088, 0.8526], ["O", 0.7975, 0.3763, 0.7875], ["O", 0.4437, 0.2211, 0.5556], ["O", 0.547, 0.7786, 0.9445], ["O", 0.1524, 0.9968, 0.6693], ["O", 0.2123, 0.9086, 0.7472], ["O", 0.7043, 0.8898, 0.7664], ["O", 0.8399, 0.1063, 0.5527], ["Nd", 0.0381, 0.4768, 0.9222], ["O", 0.841, 0.4049, 0.6671], ["Nd", 0.7265, 0.6265, 0.911], ["Nd", 0.4531, 0.6837, 0.7215], ["Nd", 0.3385, 0.0404, 0.5486], ["O", 0.8607, 0.871, 0.4447], ["O", 0.1956, 0.5392, 0.7876], ["O", 0.2908, 0.952, 0.9522], ["Ti", 0.4139, 0.1408, 0.8027], ["Nd", 0.7376, 0.2759, 0.924], ["O", 0.3262, 0.7092, 0.6569], ["Nd", 0.4373, 0.4251, 0.55], ["O", 0.6504, 0.3763, 0.5611], ["O", 0.9677, 0.2768, 0.951], ["O", 0.6305, 0.1142, 0.4526]]}, "definitions": "The barrier for holes is the channel's valence edge less the insulator's, and that for electrons is the insulator's conduction edge less the channel's. By our own rule, the glass's valence edge passes over one filled level for every 20 anions, which in oxides usually puts it 0.2 to 0.7 eV under the highest, and with nitrogen can put it further. Its conduction edge passes over up to as many empty levels that are spread over fewer than ten atoms.", "run_times": ["r²SCAN and HSE06 on the channel's crystal in our DFT code (8 atoms): 26 s on 16 vCPUs (Intel Xeon).", "melt, quench and vibrations of the glass with PET-MAD, 6 runs (91 atoms): 1,977 to 2,054 s each on 4 vCPUs (AMD EPYC).", "r²SCAN relaxation of the glass in our DFT code, 6 runs (91 atoms): 174 to 1,170 s each on 16 vCPUs (AMD EPYC, Intel Xeon).", "levels of the glass in our DFT code, once with HSE06 and twice with dielectric-dependent PBE0, 6 runs (91 atoms): 289 to 610 s each on 16 vCPUs (AMD EPYC, Intel Xeon).", "melt and quench of the insulator on the channel with PET-MAD, 10 runs (208 atoms): 510 to 1,373 s each on 16 vCPUs (AMD EPYC, Intel Xeon).", "r²SCAN relaxation of the stack in our DFT code, 10 runs (208 atoms): 212 to 313 s each on 16 vCPUs (AMD EPYC, Intel Xeon)."]}